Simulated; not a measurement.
{"formula": "ScCo2CP", "space_group": "Cmcm", "property": "surface energy and work function", "of": {"face": "(0 0 1)", "termination": "half a plane of ScP, with Co at 1.26 Å beneath it as cut"}, "method": {"name": "r²SCAN on a slab", "program": "dft", "known_error": "In our r²SCAN tests on four faces of Fe and Ni, work functions were 0.25 to 1.0 eV too low, and Fe's mean surface energy matched measurement; other magnets' are untested."}, "notes": ["The slab was started in the crystal's magnetic order, and no other was tried at the face.", "The surface stress is rough: in our test on one face of a metal, it went from 0.8 to 1.9 N/m with the mesh and the thickness.", "The cut leaves half of one plane on each side, and a face that ends in a whole plane can have very different values.", "The slab is bare and stoichiometric. A learned potential (PET-OMat) chose its cut and starting positions, from which r²SCAN relaxed it. A reconstruction may have been missed, and no other thickness was tried.", "The remaining notes are on the crystal's structure and ground state.", "r²SCAN puts the magnetic metals Cr, Fe and Co too low in energy beside many of their compounds, so one that has been made can seem unstable, most of all where that element is among its competing phases."], "caution": "Some of these results are doubtful; see the notes after them.", "values": {"surface_energy_J_per_m2": 2.24, "work_function_eV": 3.49, "tensile_surface_stress_averaged_over_directions_N_per_m": 2.3, "outer_atoms_move_out_from_slab_middle_A": {"Sc": -0.19, "P": -0.04}}, "structure": {"cell": {"a": 3.461, "b": 10.409, "c": 6.409}, "sites": [["Sc", "4c", 0, 0.4643, 0.25], ["Co", "8f", 0, 0.1651, 0.053], ["C", "4a", 0, 0, 0], ["P", "4c", 0, 0.7339, 0.25]], "relaxed_in": "r²SCAN", "starting_structure": "a calculated one, made by putting other elements into a structure from the Materials Project or the Crystallography Open Database and relaxing it with the learned potential PET-OMat", "slab": {"atoms": 40, "thickness_A": 12.8, "surface_cell": {"a": 5.48, "b": 6.92, "gamma": 108.4}}}, "ground_state": {"method": "r²SCAN", "program": "dft", "energy_above_hull_meV_per_atom": 50, "magnetic_order": "ferromagnetic", "kind_of_order_is_decided_in_this_method": false}, "notes_on_the_results": {"notes": ["Those differ slightly, which adds to the error of any difference between the runs, and can by itself fail a check.", "The cut breaks 22.2 Sc–Co (2.93 to 2.99 Å), 16.7 Co–P (2.21 to 2.26 Å), 11.1 Sc–C (2.39 Å), 11.1 Sc–Sc (3.29 to 3.46 Å), 5.6 Co–Co (2.53 Å) and 5.6 Sc–P (2.96 Å) bonds per nm², for the two new faces together.", "Another cut of this face gives 2.3 J/m², as the mean of its two sides.", "The remaining notes are on the crystal's structure and ground state.", "The magnetic order is undecided, since the lowest states are too close to rank with confidence. DFT often gives a metal weak moments that the real one lacks, so this one's may not be real."]}, "run_times": {"this_property": ["The learned potential PET-OMat, first guess at the structure, which DFT may not use (10 atoms): 11 s on 4 vCPUs (AMD EPYC).", "The learned potential PET-OMat, screening and relaxations of candidate slabs, 3 runs (at most 96 atoms): from 34 s (1 face) to 2.3 min (13 faces) on 16 vCPUs (Intel Xeon), summing to 3.9 min.", "r²SCAN relaxation in a fixed cell, 3 runs (spin-polarised, cell with vacuum, 5 steps): from 2.9 min (60 atoms, 24 k-points) to 5.4 min (50 atoms, 28 k-points) on 16 vCPUs (Intel Xeon), summing to 13 min.", "r²SCAN single point, 8 runs (spin-polarised): from 55 s (10 atoms, 1,740 k-points) to 8.9 min (50 atoms, 60 k-points, cell with vacuum) on 16 vCPUs, summing to 30 min.", "r²SCAN relaxation in a fixed cell (20 atoms, 121 k-points, spin-polarised, cell with vacuum, 5 steps): 14 min on 16 vCPUs (Intel Xeon).", "Together these used 16 vCPU-hours.", "These runs were for 4 cuts of its faces together."]}}